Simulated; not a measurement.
{"material": "amorphous Ga₂Ti₂O₇ on monolayer MoSe₂", "family": "amorphous insulators on monolayer channels", "design": {"channel": "MoSe2", "host": "Ga", "guest": "Ti", "share": 0.5, "nitrogen": 0}, "what": "one periodic stack of amorphous Ga₂Ti₂O₇ and monolayer MoSe₂, with two interfaces", "formula": "Ga24Mo12Ti24H8O88Se24", "method": "A stack is periodic, with one perfect trigonal prismatic sheet of 12 formula units between the two faces of a film of the insulator. The film was melted and quenched alone by the learned potential PET-MAD, with every mass set to 25 u, and four hydrogens on each face, which extra anions balance (two H₂O in an oxide). Restraints kept it within 21 Å, the anions apart, and each hydrogen on an anion near its face. That potential, with D3's dispersion, laid the sheet on the film and set the stack's height. Then r²SCAN+rVV10 relaxed its atoms for up to about eight steps at Γ, and r²SCAN at one other k-point lined up the sheet and the film's middle by the potentials at their atoms. The insulator's edges are medians over 6 cells of the glass alone, which PET-MAD quenched and r²SCAN relaxed. They are from PBE0 with 1/ε∞ of exact exchange, in one snapshot of PET-MAD's zero-point and 300 K vibrations. The sheet is cut from the 2H crystal, as r²SCAN+rVV10 relaxes that. Its edges are the free sheet's in HSE06, each moved as spin–orbit coupling moves r²SCAN's. The code is our DFT code, but for the crystal, the spin–orbit shifts and the glass's ε∞, which are VASP's.", "check_against_measurements": {"summary": "This method failed its check, against 20 barriers for holes by photoemission on MoS₂ and WS₂ of one or more layers. A change of insulator was 1.31 eV off (root mean square), where 0.5 was allowed and predicting no change gives 1.28. The values were 1.0 eV off, and the worst, one each of TiO₂ and ZnO, 2.5 eV. Three changes of channel on silica were 0.95 eV off, against 0.57. Six conduction edges by internal photoemission were from 0.4 eV too low to 1.4 eV too high. These figures are from before hydrogen was tethered to the anions in the melt. The channel's gap, which the barrier for electrons subtracts, is unchecked, as are the density, the permittivity and the bonds.", "properties": {}}, "caveats": ["The barriers rest on the dipoles of the film's faces, which the potential and the assumed amount of hydrogen set, and the standard errors leave that out. The potential feels no long-range field, and nothing keeps a film unpolarised. So a stack's barriers are for the film's middle, between faces whose own can differ by 2 eV. An insulator that is grown on a sheet may meet it quite differently, and its screening of the sheet's gap isn't included.", "A stack has a gap if r²SCAN gives it over 0.3 eV at its one k-point. The others are averaged in, and the mean is unsound if they are the majority.", "By our own rule, a cell is partly crystallised if its cations' strongest Bragg peak is over half a perfect crystal's. Glassy ones have 0.15 to 0.4 of it, and some lie between.", "The hybrid's gaps of these glasses can miss those of real films by about 2 eV either way. Silica's is 9.9 eV against a measured 8.9 (Afanas'ev and Stesmans, 2000).", "The quick quench leaves defects in some films, such as molecules of water, or silicon with under four anions."], "this_stack": {"electron_barrier_ev": 0.617, "hole_barrier_ev": 2.945, "r2scan_gap_at_one_k_point_ev": 1.513}, "mean_of_all_stacks": {"electron_barrier_ev": 0.623, "hole_barrier_ev": 2.94, "percent_with_a_gap": 100.0}, "partly_crystallised": false, "strongest_bragg_peak_of_the_cations": 0.207, "closest_pair_across_without_hydrogen": {"atoms": "Se–O", "angstrom": 2.98}, "hydrogens_on_no_anion": 0, "oxygens_with_two_or_more_hydrogens": 1, "quench_ps": 15.0, "structure_from_learned_potential": {"lattice_angstrom": [[11.46, 0.0, 0.0], [-5.73, 9.924, 0.0], [0.0, 0.0, 25.493]], "sites_fractional": [["Mo", 0.1558, 0.662, 0.0656], ["Se", 0.824, 0.3281, 0.9997], ["Se", 0.8206, 0.3281, 0.13], ["Mo", 0.3218, 0.9947, 0.0643], ["Se", 0.9903, 0.6616, 0.9999], ["Se", 0.9879, 0.6612, 0.1296], ["Mo", 0.1561, 0.1616, 0.0649], ["Se", 0.8241, 0.8296, 0.9993], ["Se", 0.8222, 0.8271, 0.1292], ["Mo", 0.3223, 0.4938, 0.0645], ["Se", 0.9888, 0.1618, 0.0006], ["Se", 0.989, 0.1603, 0.1303], ["Mo", 0.4902, 0.8289, 0.0643], ["Se", 0.1528, 0.4935, 0.0021], ["Se", 0.1569, 0.4952, 0.1304], ["Mo", 0.4901, 0.33, 0.0636], ["Se", 0.1558, 0.9956, 0.9995], ["Se", 0.1559, 0.9945, 0.1295], ["Mo", 0.658, 0.6609, 0.0635], ["Se", 0.3215, 0.3279, 0.9991], ["Se", 0.324, 0.329, 0.1294], ["Mo", 0.8225, 0.9942, 0.065], ["Se", 0.4892, 0.661, 0.9994], ["Se", 0.4916, 0.6614, 0.1274], ["Mo", 0.6567, 0.1618, 0.0644], ["Se", 0.3223, 0.8281, 0.0004], ["Se", 0.3242, 0.8294, 0.1299], ["Mo", 0.8219, 0.4945, 0.0643], ["Se", 0.4894, 0.1613, 0.9992], ["Se", 0.4887, 0.1627, 0.1277], ["Mo", 0.9893, 0.8283, 0.0645], ["Se", 0.6569, 0.4945, 0.9983], ["Se", 0.6557, 0.4949, 0.129], ["Mo", 0.9879, 0.327, 0.066], ["Se", 0.6568, 0.9949, 0.9996], ["Se", 0.6555, 0.9951, 0.1296], ["O", 0.3656, 0.2537, 0.319], ["O", 0.8536, 0.7157, 0.3563], ["O", 0.1346, 0.1983, 0.3751], ["O", 0.0976, 0.3474, 0.8978], ["O", 0.3289, 0.9892, 0.7594], ["O", 0.254, 0.4883, 0.8034], ["Ti", 0.7064, 0.7421, 0.3566], ["Ti", 0.3415, 0.9682, 0.5861], ["Ga", 0.4612, 0.6879, 0.7137], ["O", 0.9968, 0.811, 0.4636], ["O", 0.4565, 0.1644, 0.5692], ["O", 0.3069, 0.5811, 0.438], ["Ga", 0.2663, 0.4834, 0.8811], ["O", 0.5854, 0.6108, 0.3106], ["O", 0.7538, 0.9416, 0.6078], ["Ti", 0.6347, 0.6965, 0.5585], ["O", 0.5892, 0.8449, 0.6821], ["O", 0.1001, 0.6906, 0.4151], ["O", 0.0412, 0.8897, 0.7897], ["Ti", 0.7216, 0.9481, 0.4695], ["Ga", 0.7052, 0.6395, 0.761], ["O", 0.7805, 0.5253, 0.4513], ["Ga", 0.3108, 0.8641, 0.7093], ["Ti", 0.7384, 0.5557, 0.6318], ["Ga", 0.2072, 0.626, 0.3924], ["Ga", 0.3986, 0.9052, 0.3418], ["O", 0.2548, 0.5331, 0.5552], ["O", 0.6669, 0.3697, 0.6372], ["O", 0.8243, 0.3087, 0.4365], ["Ga", 0.1563, 0.6288, 0.5632], ["O", 0.2176, 0.0261, 0.6168], ["O", 0.6466, 0.6745, 0.4205], ["O", 0.3918, 0.4114, 0.417], ["Ti", 0.4377, 0.6626, 0.3123], ["O", 0.694, 0.024, 0.4114], ["O", 0.2938, 0.6432, 0.9081], ["O", 0.4821, 0.9512, 0.5563], ["O", 0.9571, 0.9151, 0.6685], ["O", 0.2213, 0.3035, 0.6118], ["O", 0.5863, 0.3954, 0.2842], ["O", 0.8295, 0.9412, 0.3406], ["O", 0.1717, 0.6929, 0.8111], ["Ga", 0.7584, 0.8485, 0.6682], ["O", 0.0006, 0.0839, 0.5469], ["Ti", 0.4433, 0.9425, 0.4764], ["Ti", 0.6459, 0.2979, 0.4271], ["O", 0.1207, 0.5535, 0.6302], ["O", 0.7389, 0.3886, 0.8646], ["Ti", 0.4753, 0.4301, 0.3393], ["O", 0.7148, 0.5656, 0.5574], ["Ga", 0.0547, 0.2265, 0.7138], ["O", 0.6862, 0.69, 0.6292], ["Ti", 0.9122, 0.6326, 0.3989], ["O", 0.0933, 0.9561, 0.3609], ["Ga", 0.856, 0.2707, 0.5029], ["Ti", 0.2302, 0.4657, 0.6377], ["O", 0.5305, 0.8326, 0.4778], ["O", 0.5335, 0.63, 0.7672], ["O", 0.3762, 0.8903, 0.4127], ["O", 0.306, 0.7168, 0.3325], ["O", 0.1288, 0.3111, 0.4685], ["Ti", 0.055, 0.8562, 0.6251], ["Ti", 0.7187, 0.0215, 0.343], ["O", 0.7916, 0.5829, 0.8028], ["Ti", 0.974, 0.956, 0.7429], ["O", 0.4188, 0.2136, 0.6855], ["O", 0.2766, 0.7417, 0.5031], ["O", 0.2697, 0.2178, 0.5206], ["O", 0.8906, 0.4966, 0.3576], ["O", 0.7895, 0.819, 0.7398], ["Ga", 0.3276, 0.1753, 0.7535], ["O", 0.6729, 0.534, 0.7015], ["Ga", 0.1337, 0.7809, 0.4823], ["O", 0.5161, 0.7539, 0.576], ["O", 0.3549, 0.0323, 0.3222], ["O", 0.2597, 0.1223, 0.8213], ["Ga", 0.5138, 0.2115, 0.305], ["O", 0.7661, 0.0842, 0.5141], ["Ga", 0.2392, 0.7418, 0.8768], ["Ga", 0.6359, 0.2412, 0.5876], ["O", 0.9564, 0.0974, 0.7621], ["O", 0.8438, 0.1955, 0.3322], ["O", 0.5985, 0.4277, 0.3869], ["Ti", 0.8678, 0.1266, 0.5942], ["O", 0.4332, 0.689, 0.2429], ["Ga", 0.9458, 0.9107, 0.5057], ["O", 0.1724, 0.1485, 0.7112], ["O", 0.6919, 0.3087, 0.7523], ["O", 0.3105, 0.7046, 0.7284], ["O", 0.4208, 0.9349, 0.6495], ["Ga", 0.0416, 0.6193, 0.6748], ["Ti", 0.2085, 0.367, 0.4049], ["O", 0.6961, 0.1243, 0.6102], ["Ti", 0.1349, 0.2548, 0.5358], ["O", 0.9891, 0.5258, 0.7341], ["Ga", 0.9118, 0.3508, 0.3697], ["O", 0.1501, 0.4076, 0.7057], ["O", 0.7645, 0.3455, 0.5371], ["O", 0.9521, 0.1746, 0.6534], ["O", 0.9806, 0.2953, 0.5545], ["O", 0.5024, 0.5743, 0.5092], ["O", 0.5442, 0.1289, 0.4673], ["Ga", 0.4171, 0.4695, 0.8032], ["Ga", 0.5879, 0.3461, 0.7117], ["O", 0.4532, 0.3542, 0.767], ["O", 0.414, 0.4668, 0.8737], ["O", 0.098, 0.4378, 0.3784], ["O", 0.5766, 0.8045, 0.3489], ["Ti", 0.5711, 0.9232, 0.6136], ["O", 0.9194, 0.6429, 0.6356], ["O", 0.2922, 0.9668, 0.5064], ["O", 0.5785, 0.1604, 0.248], ["Ti", 0.3866, 0.171, 0.4957], ["Ga", 0.9848, 0.0204, 0.3821], ["Ti", 0.1469, 0.5499, 0.7729], ["O", 0.5602, 0.9818, 0.303], ["Ti", 0.2567, 0.0978, 0.3628], ["O", 0.1359, 0.8012, 0.6882], ["Ga", 0.2713, 0.1906, 0.6463], ["Ga", 0.8338, 0.4484, 0.7846], ["O", 0.0147, 0.6048, 0.5206], ["O", 0.6101, 0.2182, 0.3656], ["O", 0.5419, 0.3424, 0.4816], ["O", 0.1857, 0.8014, 0.5881], ["Ti", 0.2108, 0.9513, 0.8174], ["O", 0.3931, 0.5617, 0.66], ["O", 0.2428, 0.8975, 0.8819], ["O", 0.9717, 0.8405, 0.5673], ["O", 0.9025, 0.9886, 0.4464], ["Ti", 0.3811, 0.6504, 0.5018], ["O", 0.3384, 0.4847, 0.3346], ["Ti", 0.5564, 0.4987, 0.4496], ["O", 0.3233, 0.1316, 0.4272], ["O", 0.7529, 0.823, 0.5142], ["O", 0.9782, 0.4225, 0.8134], ["Ga", 0.8306, 0.5283, 0.5202], ["H", 0.5661, 0.051, 0.2736], ["H", 0.5275, 0.1457, 0.2161], ["H", 0.6822, 0.4532, 0.2884], ["H", 0.4892, 0.6772, 0.2177], ["H", 0.7299, 0.4686, 0.8581], ["H", 0.0835, 0.2655, 0.8815], ["H", 0.9808, 0.3854, 0.8474], ["H", 0.6512, 0.3134, 0.8563]]}, "structure_after_r2scan": {"lattice_angstrom": [[11.46, 0.0, 0.0], [-5.73, 9.924, 0.0], [0.0, 0.0, 25.493]], "sites_fractional": [["Mo", 0.1317, 0.6413, 0.0646], ["Se", 0.7988, 0.3072, 0.9984], ["Se", 0.7971, 0.3076, 0.1292], ["Mo", 0.2971, 0.9747, 0.0637], ["Se", 0.9659, 0.6415, 0.9985], ["Se", 0.9638, 0.6408, 0.1289], ["Mo", 0.1314, 0.141, 0.0637], ["Se", 0.7993, 0.8086, 0.9981], ["Se", 0.798, 0.8071, 0.1288], ["Mo", 0.2966, 0.4732, 0.0632], ["Se", 0.9642, 0.1412, 0.9989], ["Se", 0.9644, 0.14, 0.1293], ["Mo", 0.4651, 0.8086, 0.0634], ["Se", 0.1282, 0.4736, 0.0], ["Se", 0.1317, 0.4742, 0.1296], ["Mo", 0.4649, 0.3093, 0.0628], ["Se", 0.1312, 0.9749, 0.9982], ["Se", 0.131, 0.9745, 0.1291], ["Mo", 0.6334, 0.6408, 0.0629], ["Se", 0.2968, 0.3073, 0.9977], ["Se", 0.2985, 0.3081, 0.1286], ["Mo", 0.7977, 0.9738, 0.0638], ["Se", 0.4655, 0.6411, 0.9984], ["Se", 0.4654, 0.6398, 0.1266], ["Mo", 0.6319, 0.1412, 0.0635], ["Se", 0.2974, 0.8084, 0.9995], ["Se", 0.2991, 0.8089, 0.1292], ["Mo", 0.7979, 0.4737, 0.0634], ["Se", 0.4645, 0.141, 0.9981], ["Se", 0.4643, 0.1425, 0.1276], ["Mo", 0.965, 0.8083, 0.0636], ["Se", 0.6324, 0.4745, 0.9974], ["Se", 0.6317, 0.4742, 0.1284], ["Mo", 0.9638, 0.307, 0.0646], ["Se", 0.6318, 0.9746, 0.9983], ["Se", 0.6312, 0.9745, 0.129], ["O", 0.3745, 0.2617, 0.3204], ["O", 0.8646, 0.7261, 0.358], ["O", 0.1439, 0.2081, 0.3759], ["O", 0.0932, 0.3396, 0.8934], ["O", 0.3344, 0.9972, 0.7592], ["O", 0.2578, 0.491, 0.802], ["Ti", 0.7176, 0.7525, 0.3575], ["Ti", 0.3466, 0.973, 0.5866], ["Ga", 0.4658, 0.6932, 0.7148], ["O", 0.0069, 0.8195, 0.4647], ["O", 0.4636, 0.1694, 0.5699], ["O", 0.3154, 0.5884, 0.4384], ["Ga", 0.2625, 0.4784, 0.8802], ["O", 0.5973, 0.619, 0.3127], ["O", 0.7582, 0.9431, 0.6074], ["Ti", 0.6432, 0.7061, 0.5596], ["O", 0.5945, 0.8495, 0.6826], ["O", 0.1097, 0.6984, 0.4163], ["O", 0.0462, 0.8897, 0.79], ["Ti", 0.7286, 0.9543, 0.469], ["Ga", 0.7095, 0.6422, 0.7616], ["O", 0.7875, 0.5374, 0.453], ["Ga", 0.3162, 0.8702, 0.71], ["Ti", 0.7439, 0.5602, 0.6319], ["Ga", 0.217, 0.6347, 0.3927], ["Ga", 0.4073, 0.9128, 0.3422], ["O", 0.2605, 0.5356, 0.5547], ["O", 0.673, 0.3746, 0.6369], ["O", 0.8314, 0.3158, 0.437], ["Ga", 0.1641, 0.6333, 0.5632], ["O", 0.2224, 0.0303, 0.6166], ["O", 0.6585, 0.6847, 0.4217], ["O", 0.4035, 0.4235, 0.417], ["Ti", 0.4514, 0.6734, 0.3119], ["O", 0.7018, 0.0323, 0.4116], ["O", 0.2861, 0.6357, 0.9079], ["O", 0.4884, 0.9569, 0.5571], ["O", 0.9616, 0.9178, 0.6692], ["O", 0.2274, 0.309, 0.612], ["O", 0.5933, 0.4029, 0.2852], ["O", 0.8393, 0.9516, 0.3407], ["O", 0.1766, 0.6972, 0.8126], ["Ga", 0.7631, 0.853, 0.6692], ["O", 0.0071, 0.0895, 0.5467], ["Ti", 0.4512, 0.9486, 0.4772], ["Ti", 0.6514, 0.3017, 0.4273], ["O", 0.1306, 0.5621, 0.6307], ["O", 0.734, 0.37, 0.8597], ["Ti", 0.4841, 0.4392, 0.3404], ["O", 0.7219, 0.5721, 0.5581], ["Ga", 0.0592, 0.2274, 0.7138], ["O", 0.691, 0.6949, 0.63], ["Ti", 0.9215, 0.6425, 0.4008], ["O", 0.1009, 0.9647, 0.3617], ["Ga", 0.8628, 0.2767, 0.5033], ["Ti", 0.2349, 0.4698, 0.639], ["O", 0.5377, 0.8388, 0.4783], ["O", 0.5374, 0.6325, 0.7676], ["O", 0.3855, 0.8988, 0.4132], ["O", 0.3169, 0.7245, 0.3335], ["O", 0.1396, 0.3204, 0.4692], ["Ti", 0.0593, 0.8603, 0.6251], ["Ti", 0.7277, 0.031, 0.3429], ["O", 0.7971, 0.5855, 0.8025], ["Ti", 0.979, 0.9575, 0.7438], ["O", 0.4243, 0.2189, 0.6848], ["O", 0.2852, 0.7478, 0.5045], ["O", 0.2763, 0.2235, 0.5216], ["O", 0.8973, 0.505, 0.3598], ["O", 0.7942, 0.822, 0.7405], ["Ga", 0.3327, 0.179, 0.753], ["O", 0.6774, 0.5388, 0.7015], ["Ga", 0.1425, 0.7879, 0.4835], ["O", 0.52, 0.7586, 0.5763], ["O", 0.3616, 0.0386, 0.3234], ["O", 0.2614, 0.1281, 0.8209], ["Ga", 0.5194, 0.2189, 0.3048], ["O", 0.7732, 0.09, 0.5142], ["Ga", 0.2427, 0.7456, 0.8791], ["Ga", 0.6434, 0.2456, 0.5879], ["O", 0.9631, 0.0997, 0.7629], ["O", 0.8531, 0.205, 0.3336], ["O", 0.6068, 0.4338, 0.3883], ["Ti", 0.8746, 0.1286, 0.5936], ["O", 0.4644, 0.7168, 0.2446], ["Ga", 0.9532, 0.9181, 0.506], ["O", 0.1779, 0.1514, 0.7107], ["O", 0.6998, 0.313, 0.7501], ["O", 0.3153, 0.7108, 0.7291], ["O", 0.4249, 0.9391, 0.6497], ["Ga", 0.0491, 0.6254, 0.6752], ["Ti", 0.2198, 0.3777, 0.4055], ["O", 0.7026, 0.1279, 0.6104], ["Ti", 0.1425, 0.2627, 0.5363], ["O", 0.9956, 0.532, 0.7344], ["Ga", 0.9211, 0.3606, 0.3707], ["O", 0.1524, 0.4081, 0.7049], ["O", 0.7718, 0.3517, 0.5375], ["O", 0.958, 0.1738, 0.653], ["O", 0.9866, 0.2999, 0.5551], ["O", 0.5117, 0.5825, 0.5098], ["O", 0.5526, 0.1354, 0.4683], ["Ga", 0.4202, 0.4714, 0.8032], ["Ga", 0.5933, 0.3508, 0.7112], ["O", 0.4599, 0.3567, 0.7676], ["O", 0.4118, 0.464, 0.8734], ["O", 0.1073, 0.4465, 0.3789], ["O", 0.5868, 0.8131, 0.3504], ["Ti", 0.5762, 0.928, 0.614], ["O", 0.926, 0.6475, 0.6358], ["O", 0.3004, 0.9736, 0.5068], ["O", 0.5817, 0.1647, 0.2483], ["Ti", 0.3949, 0.1787, 0.4968], ["Ga", 0.9938, 0.0314, 0.3821], ["Ti", 0.151, 0.5555, 0.7742], ["O", 0.5684, 0.9895, 0.3034], ["Ti", 0.2651, 0.105, 0.3635], ["O", 0.1415, 0.8078, 0.6886], ["Ga", 0.2768, 0.1952, 0.6458], ["Ga", 0.8381, 0.4512, 0.7851], ["O", 0.0221, 0.6096, 0.5207], ["O", 0.6156, 0.2238, 0.3656], ["O", 0.5494, 0.3486, 0.4821], ["O", 0.1893, 0.8065, 0.5875], ["Ti", 0.2166, 0.9582, 0.818], ["O", 0.3982, 0.5666, 0.6614], ["O", 0.2511, 0.904, 0.8813], ["O", 0.9726, 0.8441, 0.568], ["O", 0.9095, 0.9949, 0.4462], ["Ti", 0.389, 0.6554, 0.5027], ["O", 0.3493, 0.4944, 0.334], ["Ti", 0.5699, 0.5091, 0.4504], ["O", 0.3329, 0.1405, 0.4278], ["O", 0.76, 0.8299, 0.514], ["O", 0.9824, 0.4251, 0.8134], ["Ga", 0.8382, 0.5349, 0.5212], ["H", 0.5729, 0.0583, 0.2735], ["H", 0.5336, 0.1517, 0.2157], ["H", 0.6896, 0.4625, 0.2864], ["H", 0.4557, 0.6723, 0.2112], ["H", 0.7143, 0.443, 0.8633], ["H", 0.0827, 0.256, 0.8801], ["H", 0.9858, 0.3827, 0.8463], ["H", 0.6506, 0.2944, 0.8472]]}, "definitions": "The barrier for holes is the channel's valence edge less the insulator's, and that for electrons is the insulator's conduction edge less the channel's. By our own rule, the glass's valence edge passes over one filled level for every 20 anions, which in oxides usually puts it 0.2 to 0.7 eV under the highest, and with nitrogen can put it further. Its conduction edge passes over up to as many empty levels that are spread over fewer than ten atoms.", "run_times": ["r²SCAN and HSE06 on the channel in our DFT code, 2 runs (3 to 12 atoms): 10 to 58 s each on 16 vCPUs (AMD EPYC).", "melt, quench and vibrations of the glass with PET-MAD, 6 runs (110 atoms): 2,395 to 4,242 s each on 4 vCPUs (AMD EPYC).", "r²SCAN relaxation of the glass in our DFT code, 6 runs (110 atoms): 220 to 949 s each on 16 vCPUs (AMD EPYC, Intel Xeon).", "levels of the glass in our DFT code, once with HSE06 and twice with dielectric-dependent PBE0, 6 runs (110 atoms): 337 to 811 s each on 16 vCPUs (AMD EPYC, Intel Xeon).", "melt and quench of the film with PET-MAD, 16 runs (144 atoms): 2,376 to 3,022 s each on 4 vCPUs (AMD EPYC).", "relaxation of the sheet on the film with PET-MAD and D3, 16 runs (180 atoms): 436 to 710 s each on 4 vCPUs (AMD EPYC).", "r²SCAN+rVV10 relaxation of the stack in our DFT code, 16 runs (180 atoms): 80 to 238 s each on 16 vCPUs (AMD EPYC, Intel Xeon)."]}